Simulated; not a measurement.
{"molecule": "Ti(OiPr)", "what": "The cross section and rate for the ionisation of isopropoxotitanium by electrons, with its polarisability, in the gas", "formula": "C3H7OTi", "ligands": {"OiPr": "isopropoxo"}, "about": "Each species is calculated as one molecule in vacuum, in its lowest form found. Molecules are chosen to fill series, and some have never been made.", "series": ["The ions of M(OiPr), in the gas", "The ions of TiX, in the gas", "The ions of TiClₙ(OiPr), in the gas", "The ions of Ti(OiPr)ₙ, in the gas"], "method": {"structure": "The lowest form found of the neutral, a quartet, from starts that the learned potential OrbMol-v2 proposed. It was relaxed in ωB97X-D3(BJ), in PySCF.", "cross_section": "The binary-encounter-Bethe (BEB) model of Kim and Rudd (Phys. Rev. A 50, 3954), a formula with no fitted constant, on the binding and kinetic energies of Hartree–Fock orbitals from PySCF 2.15.1. Those are in def2-TZVP. The level with the largest share (64%) of the orbital that ωB97X-D3(BJ)'s ion lacks is moved to ωB97M-V's vertical ionisation energy, as is any that lies above that, and the others keep Hartree–Fock's energies, which are often too deep. The rates depend strongly on those levels, so they're rougher than the peak. It's the total over all the ions that a collision gives, but leaves out excitation followed by autoionisation. Orbitals of like energies are listed together. Atoms beyond Ne have that basis uncontracted, and SBKJC core potentials, after Huo and Kim (Chem. Phys. Lett. 319, 576). Ionisation from those cores is left out.", "on_G₀W₀'s_levels": "The same sum, on ωB97X-D3(BJ)'s orbitals in that basis, with their binding energies from PySCF's G₀W₀ (density-fitted, by analytic continuation), and with no level moved. Each estimates a band of the photoelectron spectrum, without spin–orbit coupling, though beyond about 20 eV a real band often breaks up into satellites. Levels that DFT puts deeper than 40 eV only keep DFT's energies, and are marked so. A level's make-up is Löwdin's, in the free atoms' orbitals. Each spin has levels of its own, which only roughly stand for the ion's multiplets.", "dipole_and_polarisability": "ωB97M-V without its VV10 term, in PySCF, with all electrons in x2c-TZVPPall and diffuse functions. The polarisability is the electronic part alone, from the dipole in small static fields."}, "checks_against_measurements": ["On 1 measured peak cross section of a transition metal's compound, BEB on Hartree–Fock's levels is off by 0.30 Å² (2.0%), but that is too few to judge. BEB on G₀W₀'s levels is off by 9.7%.", "The rates, and the cross sections away from the peak, aren't checked.", "On 23 measured first photoelectron bands of transition metals' compounds (mostly closed shells), G₀W₀ is off by a mean of 0.25 eV (2.6%) and at most 0.7 eV, which passes the limit of 5% that was set beforehand. Their deeper levels aren't checked.", "On 16 measured polarisabilities (of hydrides, halides, three metallocenes and OsO4), ωB97M-V is off by a mean of 0.31 Å³ (3.6%), which passes the limit of 6% that was set beforehand, as do its trends. It had no case like this one, so this counts as unchecked."], "doubts": ["Some of these results are doubtful; see the notes after them."], "vertical_ionisation_energy_eV": {"ωB97M-V": 6.14, "PBE0-D3(BJ)": 6.22, "r²SCAN-D4": 6.14, "B2GP-PLYP-D3(BJ)": 6.19, "CCSD(T)": 6.17}, "Hartree–Fock_orbitals_[binding_eV,kinetic_eV,electrons]": [[6.3, 9.8, 1, "moved to the ionisation energy"], [9.6, 88.6, 1], [9.9, 88.0, 1], [11.0, 51.1, 2], [11.5, 60.8, 2], [13.5, 35.1, 3], [13.7, 37.9, 1], [14.2, 40.5, 2], [14.4, 27.1, 2], [15.8, 34.2, 2], [16.3, 35.4, 2], [17.2, 32.9, 2], [21.0, 40.8, 2], [25.1, 35.1, 2], [27.6, 41.7, 2], [34.7, 69.1, 2], [45.2, 64.9, 2], [46.6, 63.7, 1], [50.2, 64.7, 3], [76.0, 36.6, 1], [79.7, 36.7, 1], [305.3, 435.9, 6], [557.6, 794.4, 2]], "BEB_cross_section_Å²": {"8 eV": 0.763, "10 eV": 1.46, "12 eV": 2.2, "15 eV": 3.56, "20 eV": 6.35, "30 eV": 10.2, "50 eV": 13.2, "70 eV": 13.9, "100 eV": 13.5, "200 eV": 10.8, "500 eV": 6.44, "1000 eV": 3.93}, "its_peak": {"eV": 73, "Å²": 13.9}, "BEB_rate_coefficient_for_Maxwellian_electrons_m³_per_s": {"kT = 2 eV": {"value": 1.8e-15, "with_the_methods'_highest_and_lowest_ionisation_energies": [1.7e-15, 1.8e-15]}, "kT = 3 eV": {"value": 7.3e-15, "with_the_methods'_highest_and_lowest_ionisation_energies": [7.1e-15, 7.3e-15]}, "kT = 5 eV": {"value": 2.9e-14, "with_the_methods'_highest_and_lowest_ionisation_energies": [2.9e-14, 2.9e-14]}, "kT = 10 eV": {"value": 1.1e-13, "with_the_methods'_highest_and_lowest_ionisation_energies": [1.1e-13, 1.1e-13]}}, "on_G₀W₀'s_levels": {"G₀W₀_levels_[binding_eV,kinetic_eV,electrons,make-up]": [[6.5, 16.9, 1, "83% Ti 4s"], [6.8, 95.1, 2, "87% Ti 3d"], [9.9, 55.5, 4, "59% O 2p"], [12.7, 35.1, 4, "50% C 2p, 33% H 1s"], [13.3, 41.8, 2, "45% C 2p, 26% O 2p"], [13.7, 27.7, 2, "59% C 2p, 38% H 1s"], [14.6, 33.4, 2, "61% C 2p"], [15.2, 36.0, 2, "55% C 2p"], [15.9, 33.7, 2, "52% C 2p"], [19.0, 42.1, 2, "27% H 1s, 26% C 2s"], [22.3, 36.0, 2, "48% C 2s, 33% H 1s"], [24.1, 43.7, 2, "49% C 2s, 22% H 1s"], [29.5, 68.5, 2, "58% O 2s"], [40.4, 64.5, 2, "100% Ti 3p", "DFT's"], [41.7, 63.4, 1, "97% Ti 3p", "DFT's"], [43.0, 64.4, 3, "99% Ti 3p", "DFT's"], [66.1, 36.4, 1, "99% Ti 3s", "DFT's"], [68.1, 36.6, 1, "99% Ti 3s", "DFT's"], [279.5, 435.5, 6, "99% C 1s", "DFT's"], [521.7, 793.8, 2, "100% O 1s", "DFT's"]], "BEB_cross_section_Å²": {"8 eV": 0.596, "10 eV": 1.4, "12 eV": 2.42, "15 eV": 4.22, "20 eV": 7.57, "30 eV": 12.0, "50 eV": 15.4, "70 eV": 16.1, "100 eV": 15.6, "200 eV": 12.5, "500 eV": 7.39, "1000 eV": 4.5}, "its_peak": {"eV": 72, "Å²": 16.1}, "BEB_rate_coefficient_for_Maxwellian_electrons_m³_per_s": {"kT = 2 eV": 1.7e-15, "kT = 3 eV": 7.7e-15, "kT = 5 eV": 3.3e-14, "kT = 10 eV": 1.3e-13}, "agreement": "Its first level, at 6.46 eV, is 5% above ωB97M-V's vertical ionisation energy. Its peak is 16% above that on Hartree–Fock's levels, and its rate at kT = 3 eV is 6% above theirs."}, "in_ωB97M-V": {"dipole_moment_D": 0.78, "mean_polarisability_Å³": 20.9}, "atoms_in_ωB97X-D3(BJ)_Å": "Ti 0.000 0.000 0.000; C 0.188 2.824 -2.603; C -0.455 2.897 -1.222; C 0.310 3.832 -0.292; O -0.536 1.617 -0.659; H 1.218 2.464 -2.518; H -0.368 2.135 -3.243; H 0.204 3.808 -3.081; H -1.480 3.280 -1.335; H -0.159 3.852 0.694; H 0.331 4.851 -0.689; H 1.342 3.484 -0.178", "notes_on_the_results": {"doubts": ["The methods disagree on the spin of Ti(OiPr): the doublet is lower in ωB97M-V, by up to 0.08 eV. The relaxed Ti(OiPr) is taken as the quartet in every method."]}, "run_times": ["ωB97X-D3(BJ) relaxations of a neutral species, with its vibrations, and its single points in four functionals and with spin–orbit coupling, and its ions at that structure, its Hartree–Fock orbitals and its dipole in small fields, in PySCF (12 atoms): 2,808 s on 4 vCPUs (Intel Xeon).", "ωB97X-D3(BJ) single points of a neutral and its cation, with the neutral's Hartree–Fock orbitals and G0W0 levels, in PySCF (12 atoms): 216 s on 4 vCPUs (Intel Xeon)."]}